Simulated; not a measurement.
{"formula": "RbTi2SbO6", "space_group": "C2/c", "property": "Mössbauer parameters", "of": {"nucleus": "121Sb"}, "method": {"name": "r²SCAN", "program": "dft", "known_error": "In our tests its isomer shifts missed 16 measured ones by 0.5 mm/s on average, and its quadrupole couplings missed 83 measured ones of various elements, three of them Sb's, by 10% in the median."}, "notes": ["The parameters are for atoms at rest. Velocities are for the γ ray of 37.13 keV. The coupling is eQVzz, for the ground level's tabulated quadrupole moment Q of −543 mb (Stone, IAEA, INDC(NDS)-0833, 2021).", "The isomer shift is against InSb, from the density at the nucleus by a straight line that is fitted to the measured shifts of 16 sites. In our tests that line put InSb itself at +0.47 mm/s, and not at zero. How well it ranks similar crystals hasn't been tested.", "Spin–orbit coupling is left out, which can move the gradients at and beside Sb. In our tests it moved some heavy elements' by next to nothing, and Bi's in Bi₂Se₃ by over half.", "The remaining notes are on the crystal's structure and ground state.", "In a wide-gap oxide of Ti, V, Nb, Ta, Mo or W, the gap in r²SCAN is typically 0 to 15% below the measured edge of absorption, by our tests."], "values": {"sites": {"Sb": {"isomer_shift_mm_per_s": -3.73, "quadrupole_coupling_mm_per_s": 14.73, "Vzz_1e21_V_per_m2": -33.6, "asymmetry": 0.16, "Vzz_axis": "along b"}}}, "structure": {"cell": {"a": 11.383, "b": 10.313, "c": 6.174, "beta": 107.46}, "sites": [["Rb", "4e", 0, 0.0974, 0.25], ["Ti", "8f", 0.2402, 0.4021, 0.2182], ["Sb", "4e", 0, 0.6843, 0.25], ["O", "8f", 0.1108, 0.182, 0.6911], ["O", "8f", 0.1142, 0.2989, 0.1037], ["O", "8f", 0.2397, 0.4889, 0.4834]], "relaxed_in": "r²SCAN", "starting_structure": "a calculated one from the Alexandria database"}, "ground_state": {"method": "r²SCAN", "program": "dft", "energy_above_hull_meV_per_atom": 83, "magnetic_order": "none"}, "notes_on_the_results": {"notes": ["By Löwdin's projections, Sb's valence shell holds 1.67 s and 1.86 p electrons, of which the p orbital along the axis of Vzz holds 0.83 electrons, and the two across it 0.51 each on average. These counts move charge from anions to cations, so they compare only between sites with like neighbours, and to about 0.03 electron. In our tests such counts followed large changes of a gradient, but not always those of about 10%. In a few test crystals an s electron was worth about −19 mm/s of shift, and a p electron +1."]}, "run_times": {"this_property": ["r²SCAN single point with electric field gradients (20 atoms, 120 k-points): 5 s on 16 vCPUs (AMD EPYC).", "r²SCAN single point (20 atoms, 120 k-points): 8 s on 16 vCPUs (AMD EPYC).", "Together these used 3.5 vCPU-minutes."]}}